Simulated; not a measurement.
{"formula": "Ba3Zn2As4", "space_group": "C2/m", "property": "optical response and colour of a metal", "method": {"name": "r²SCAN+rVV10", "program": "dft", "known_error": "In our tests on 21 metals, its reflectance near 633 nm missed the measured one by 4 percentage points in the median, but by 19 to 28 in copper, TiN and AuAl₂, and in an earlier test by 38 in VN."}, "notes": ["The spectrum is that of independent particles, without local fields or spin–orbit coupling. The free electrons' damping isn't calculated, but taken as 0.1 eV. The transitions between bands are smeared by 0.1 eV, and their lifetimes, which would smooth peaks and dips, are left out.", "A reflectance is a flat surface's at normal incidence, and the colour is that of its mirror reflection in daylight. They and ε are means over polarisations. The film is free-standing and has that mean ε, and the sunlight is AM1.5G. The sphere is far smaller than the wavelength, and a value for a range is a mean over photon energy."], "caution": "Some of these results are doubtful; see the notes after them.", "structure": {"cell": {"a": 16.849, "b": 4.464, "c": 7.203, "beta": 113.34}, "sites": [["Ba", "2a", 0, 0, 0], ["Ba", "4i", 0.1444, 0, 0.5829], ["Zn", "4i", 0.3295, 0, 0.0394], ["As", "4i", 0.2063, 0, 0.1628], ["As", "4i", 0.4886, 0, 0.3198]], "relaxed_in": "r²SCAN+rVV10", "starting_structure": "a measured one from the Crystallography Open Database"}, "values": {"unscreened_plasma_energy_of_free_electrons_eV": null, "polarisation_of_plasmon_and_onset": "none, as they are those of the mean ε", "lowest_plasmon_eV": null, "interband_onset_eV": 0.92, "reflectance_percent": {"450 nm": 40, "550 nm": 39, "633 nm": 36, "650 nm": 36}, "permittivity_at_633_nm": {"ε1": 15, "ε2": 4.2}, "interband_ε2": {"0.5 eV": 0.47, "0.75 eV": 0.59, "1 eV": 1.3, "1.25 eV": 2.0, "1.5 eV": 2.0, "2 eV": 4.7, "3 eV": 12, "5 eV": 8.7}, "colour_CIELAB": {"L*": 69, "a*": -3, "b*": -2, "C*": 3}, "sunlight_absorbed_by_an_opaque_piece_percent": 66, "daylight_through_a_10_nm_film_percent": 38, "width_of_hyperbolic_range_eV": 0.04, "absorption_of_a_small_sphere_in_water_um2_per_um3": {"400 to 700 nm": 7.1, "700 to 1350 nm": 1.1}, "mean_interband_ε2_from_800_to_2500_nm": 1.3}, "ground_state": {"method": "r²SCAN+rVV10", "program": "dft", "energy_above_hull_meV_per_atom": 3, "magnetic_order": "none"}, "notes_on_the_results": {"notes": ["In this method it is a semimetal, whose few free carriers depend on how the Fermi level is smeared. Their plasma energy comes out about 1.0 eV (1.3 along c, 1.1 along b and 0.2 perpendicular to the bc plane), which is too rough to count as a value, and the plasmon gets none either.", "Up to 8 eV, the mean ε₂ of the transitions between bands has a local peak of 13 at 4.0 eV. It first reaches 1 at 0.92 eV.", "At 633 nm, depending on the polarisation, the reflectance runs from 34 to 40%, a contrast of 6 points.", "The absorption of a small sphere of it in water has no strong, clear peak between 0.5 and 5 eV, but rises to 56 μm² per μm³ by 5 eV. The sphere's plasmon needs ε₁ near −3.5 and a small ε₂.", "From 4.13 eV to 5.05 eV, ε₁ is negative for one polarisation and positive for another, and that is the widest of several such stretches. But to count as hyperbolic it has to be larger in size than ε₂ in both, and no such range is 0.05 eV wide. Within that stretch it comes nearest at 4.50 eV, where ε is −1.4 + 9.2i along b and 1.9 + 12i at 23° from a.", "The remaining notes are on the crystal's structure and ground state.", "The ground state's bands, in r²SCAN+rVV10, touch or overlap only slightly, and that functional can close a real gap."]}, "run_times": {"this_property": ["r²SCAN+rVV10 single point with independent-particle optics (9 atoms, 135 k-points, 84 empty bands): 57 min on 4 vCPUs (AMD EPYC)."]}}